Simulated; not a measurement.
{"formula": "InAsO4", "space_group": "Pnma", "property": "lattice thermal conductivity", "of": {"temperature_K": 600}, "method": {"name": "the phonons' Boltzmann equation with three-phonon, four-phonon and isotope scattering, and wave-like tunnelling between branches, on forces from r²SCAN", "program": "The DFT code, phono3py 4.13 and FourPhonon 1.3, with our own scripts for the force constants", "known_error": "In our test of r²SCAN near 300 K on 7 crystals with such strongly damped phonons, it was typically a factor of 1.4 from the measured value, and mostly too low."}, "notes": ["The crystal is taken as perfectly ordered, and any mixing of its elements on one kind of site, as in a solid solution, would usually lower the conductivity, and greatly if their masses differ widely.", "The conductivity is a mean over directions, for the perfect lattice as it is at 0 K, whether or not that survives to this temperature.", "The force constants were fitted to the forces in 58 randomly displaced supercells, with Born charges found by perturbation theory with r²SCAN.", "The strongest bonds set the cubic forces' share, which says little of a loosely held atom.", "The carriers' medians are weighted by the heat that each mode carries, and that of the free path needn't be the product of the other two. These medians follow whichever modes still carry the heat, so more scattering can raise them.", "Branches are counted from the lowest at each wavevector.", "The phonons' mesh has 225 wavevectors, and a listed mode's share of the heat is that of all its equivalent wavevectors together. The modes nearest Γ also stand for the longer waves that the mesh misses, so their shares, and those of the lowest frequencies, depend on the mesh. The four-phonon rates are sampled at random, so the lifetime and share of a mode that is scattered mostly that way can be far off.", "Tunnelling between branches is in the conductivity, and is left out of the shares of the heat and of the medians.", "An element's sites are numbered in the order in which the structure lists them.", "Wavevectors q are in the reciprocal axes of the conventional cell.", "The remaining notes are on the crystal's structure and ground state.", "The gap in r²SCAN is typically 20 to 30% too narrow, by our tests."], "caution": "Some of these results are doubtful; see the notes after them.", "structure": {"cell": {"a": 9.323, "b": 6.962, "c": 4.95}, "sites": [["In", "4a", 0, 0, 0], ["As", "4c", 0.1797, 0.25, 0.4796], ["O", "4c", 0.1193, 0.25, 0.8051], ["O", "4c", 0.3628, 0.25, 0.44], ["O", "8d", 0.1269, 0.0441, 0.3382]], "relaxed_in": "r²SCAN", "starting_structure": "a guess, made by putting other elements into another crystal's structure, and relaxing or resizing it with learned potentials"}, "values": {"conductivity_W_per_m_K": 2.5, "conductivity_by_axis_W_per_m_K": {"a": 2.5, "b": 2.6, "c": 2.3}, "isotopically_pure_conductivity_W_per_m_K": 2.5, "conductivity_in_100_nm_grains_W_per_m_K": 2.0, "conductivity_by_axis_within_one_100_nm_grain_W_per_m_K": {"a": 2.1, "b": 2.2, "c": 1.8}, "frequency_below_which_heat_is_carried_in_100_nm_grains_cm-1": {"50%": 62, "90%": 192}, "percent_of_heat_by_the_lowest_three_branches_in_100_nm_grains": 53, "lattice_thermal_diffusivity_mm2_per_s": 0.89, "isochoric_heat_capacity_MJ_per_m3_K": 2.8, "heat_carriers": {"median_free_path_nm": 17, "median_speed_km_per_s": 2.6, "median_lifetime_ps": 6.1, "percent_of_heat_capacity_that_carries_half_the_heat": 0.6}, "frequency_below_which_heat_is_carried_cm-1": {"50%": 51, "90%": 165}, "percent_of_heat_by_frequency_cm-1": {"0 to 25": 9, "25 to 50": 40, "50 to 75": 19, "75 to 100": 13, "100 to 125": 6, "125 to 150": 2, "150 to 175": 3, "175 to 200": 1, "200 to 225": 1, "225 to 250": 1, "over 250": 5}, "percent_of_heat_by_branch": {"1": 25, "2": 19, "3": 17, "4": 6, "5": 3, "6": 3, "7 to 72": 26}, "modes_that_carry_the_most_heat": [{"branch": 3, "at": "q = (0, 0, 1/9)", "equivalent_wavevectors": 2, "frequency_cm-1": 34, "speed_km_per_s": 4.4, "lifetime_ps": 29, "percent_of_heat": 5.3}, {"branch": 3, "at": "q = (1/5, 0, 0)", "equivalent_wavevectors": 2, "frequency_cm-1": 43, "speed_km_per_s": 5.0, "lifetime_ps": 15, "percent_of_heat": 3.3}, {"branch": 1, "at": "q = (0, 0, 1/9)", "equivalent_wavevectors": 2, "frequency_cm-1": 19, "speed_km_per_s": 2.6, "lifetime_ps": 52, "percent_of_heat": 3.2}, {"branch": 1, "at": "q = (1/5, 0, 1/9)", "equivalent_wavevectors": 4, "frequency_cm-1": 26, "speed_km_per_s": 2.5, "lifetime_ps": 30, "percent_of_heat": 3.0}, {"branch": 2, "at": "q = (1/5, 1/5, 0)", "equivalent_wavevectors": 4, "frequency_cm-1": 36, "speed_km_per_s": 2.8, "lifetime_ps": 19, "percent_of_heat": 3.0}, {"branch": 1, "at": "q = (1/5, 1/5, 1/9)", "equivalent_wavevectors": 8, "frequency_cm-1": 38, "speed_km_per_s": 2.6, "lifetime_ps": 12, "percent_of_heat": 2.7}, {"branch": 2, "at": "q = (1/5, 1/5, 1/9)", "equivalent_wavevectors": 8, "frequency_cm-1": 41, "speed_km_per_s": 2.6, "lifetime_ps": 11, "percent_of_heat": 2.5}, {"branch": 3, "at": "q = (1/5, 0, 1/9)", "equivalent_wavevectors": 4, "frequency_cm-1": 53, "speed_km_per_s": 4.2, "lifetime_ps": 8.2, "percent_of_heat": 2.4}], "heat_capacity_weighted_anharmonic_linewidth_percent_of_frequency": 5.1, "cubic_forces_at_classical_thermal_displacements_percent_of_harmonic": 21, "four_phonon_percent_of_heat_carrying_phonons_scattering": 16, "tunnelling_percent_of_conductivity": 19}, "ground_state": {"method": "r²SCAN", "program": "dft", "energy_above_hull_meV_per_atom": 7, "magnetic_order": "none"}, "notes_on_the_results": {"notes": ["The conductivity would be 17% higher without four-phonon scattering, and 1% higher in the relaxation-time approximation.", "Our own correction for the longest sound waves, which phono3py's mesh samples poorly, gives 14% of the conductivity.", "The grains' walls are taken to scatter every phonon. The conductivity in grains includes 0.48 W/(m K) of tunnelling, which was calculated again with the walls' scattering added to the modes' widths. The values by axis within one grain include tunnelling.", "Tunnelling isn't calculated again for the mean values without four-phonon scattering and with one isotope of each element, but is held at 0.48 W/(m K).", "By the fitted force constants, the lowest optical mode at Γ is 45 cm⁻¹, moving the atoms mostly along c, with 42% of its kinetic energy on In, 30% on O (21% on O3) and 27% on As; and the lowest mode of the waves that double the cell, at q = (1/2, 0, 0), is 37 cm⁻¹, moving the atoms mostly along c, with 45% of its kinetic energy on In, 28% on As and 27% on O (16% on O3). Under 40 cm⁻¹ the fit can be off by tens of cm⁻¹, and can hide a weak instability. A mode can be low because its atoms are heavy, so these shares needn't show which atom is held most loosely.", "At 600 K its phonons are strongly damped. Heat then also shifts their frequencies, which is left out, and can change the value by a third or more.", "A separate calculation of its harmonic spectrum, by frozen waves, found no imaginary mode at its own wavevectors.", "The remaining notes are on the crystal's structure and ground state.", "The crystal lies 7 meV per atom above another structure of this formula, one from our own calculations in space group Pbcn."]}, "run_times": {"this_property": ["Drawing of randomly displaced supercells: 2 s on 4 vCPUs (Intel Xeon).", "r²SCAN single point, 62 runs: from 7 s (72 atoms, 4 k-points) to 25 s (120 atoms, 6 k-points) on 16 vCPUs (AMD EPYC), summing to 12 min.", "r²SCAN DFPT permittivity and Born charges with their ground state (24 atoms, 36 k-points, further k-points of its own for the field's response): 21 s on 16 vCPUs (AMD EPYC).", "phono3py and FourPhonon, phonon Boltzmann transport with three-phonon scattering and randomly sampled four-phonon processes, after a fit of force constants to given forces (24 atoms, 225 three-phonon q-points): 5.2 min on 16 vCPUs (AMD EPYC).", "Together these used 4.8 vCPU-hours."]}}